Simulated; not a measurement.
{"formula": "Ba3SrYb2Re2O12", "space_group": "Cm", "property": "Bader charges", "method": {"name": "r²SCAN, with Bader's analysis of the density", "program": "our DFT code", "known_error": "In our tests on over 100 crystals, our DFT code's and VASP's mean charges of an element differed by 0.01 e in the median, and by about 0.3 e at most, in perchlorates, where our DFT code's match a calculation with all the electrons."}, "notes": ["A Bader charge is not an oxidation state: in a salt it's usually smaller, and in an alloy it also counts how the atoms share the space.", "Our own script averages the atoms' charges, and gives any maximum of the density on a bond between two like atoms of a non-metal or metalloid to those atoms.", "Electrons between the atoms, as in an electride, count as an atom's unless the density has a maximum there.", "The values leave out spin–orbit coupling.", "The remaining notes are on the crystal's structure and ground state.", "r²SCAN binds trivalent Yb too weakly, by about 0.6 eV for each Yb atom beyond its usual error, and divalent YbCl₂ by 0.4, in our tests against measurement. It also puts Yb's filled 4f levels too high, which narrows the gap of a compound of divalent Yb or closes it.", "The magnetic orders were compared without spin–orbit coupling, which is strong on Re, and can change which is lowest.", "r²SCAN can give a metal moments that are too large, or that the real one lacks, and can choose the wrong order."], "caution": "The crystal's structure or ground state is in some doubt; see the notes after the results.", "structure": {"cell": {"a": 10.173, "b": 5.876, "c": 10.17, "beta": 109.35}, "sites": [["Ba", "2a", 0, 0, 0], ["Ba", "2a", 0.2498, 0, 0.7468], ["Ba", "2a", 0.4998, 0, 0.4973], ["Sr", "2a", 0.7486, 0, 0.2493], ["Yb", "2a", 0.1246, 0, 0.3723], ["Yb", "2a", 0.6253, 0, 0.8747], ["Re", "2a", 0.3757, 0, 0.1244], ["Re", "2a", 0.8745, 0, 0.6222], ["O", "2a", 0.2727, 0, 0.2546], ["O", "2a", 0.4782, 0, 0.9937], ["O", "2a", 0.7681, 0, 0.7506], ["O", "2a", 0.9749, 0, 0.4877], ["O", "4b", 0.0021, 0.2678, 0.2339], ["O", "4b", 0.2518, 0.2382, 0.0182], ["O", "4b", 0.253, 0.2652, 0.5107], ["O", "4b", 0.4981, 0.2664, 0.7334]], "relaxed_in": "r²SCAN", "starting_structure": "a calculated one from the Alexandria database"}, "values": {"mean_charges_e": {"Ba": 1.58, "Sr": 1.65, "Yb": 1.97, "Re": 2.64, "O": -1.3}, "mean_basin_volumes_Å3": {"Ba": 22.3, "Sr": 17.5, "Yb": 12.0, "Re": 9.8, "O": 13.3}}, "ground_state": {"method": "r²SCAN", "program": "our DFT code", "energy_above_hull_meV_per_atom": 8, "magnetic_order": "ferrimagnetic", "kind_of_order_is_decided_in_this_method": false}, "notes_on_the_results": {"notes": ["The remaining notes are on the crystal's structure and ground state.", "The crystal's relaxation began in space group R3m with 20 atoms in the primitive cell, and didn't keep that symmetry.", "The magnetic order is undecided, since the lowest states are too close to rank with confidence.", "With an open 4f shell on Yb, the crystal may really have a gap: in our tests r²SCAN left none in NaYbS₂, to which HSE06 gave 2.2 eV."]}, "run_times": {"this_property": ["Our DFT code, r²SCAN single point with Bader charges (20 atoms, 288 k-points, spin-polarised): 28 min on 16 vCPUs (Intel Xeon)."]}}